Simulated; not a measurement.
{"formula": "C18H6Ag2N14", "space_group": "P2_1/c", "property": "electric field gradients and quadrupole couplings", "method": {"name": "r²SCAN+rVV10", "program": "dft", "known_error": "In our tests on 74 crystals, 83 quadrupole couplings of various elements lay typically 10% from the measured ones, and within 25% four times in five, though small ones can be far off."}, "notes": ["The gradients are for atoms at rest. Vzz is the tensor's principal value of largest size. A coupling is the size of eQVzz/h, for the isotope's tabulated quadrupole moment Q (Stone, IAEA, INDC(NDS)-0833, 2021). A site's number counts its element's sites in the structure's order.", "Our tests had no ²H, and no ¹⁴N in a molecule. Where water or a CH₃, NH₃ or NH₄ group turns, a measured coupling is an average, and can be far smaller."], "caution": "Some of these results are doubtful; see the notes after them.", "values": {"sites": {"Ag": {"Vzz_1e21_V_per_m2": -11.2, "asymmetry": 0.75}, "C1": {"Vzz_1e21_V_per_m2": -4.31, "asymmetry": 0.02}, "C2": {"Vzz_1e21_V_per_m2": -3.38, "asymmetry": 0.03}, "C3": {"Vzz_1e21_V_per_m2": -3.23, "asymmetry": 0.03}, "C4": {"Vzz_1e21_V_per_m2": -3.26, "asymmetry": 0.08}, "C5": {"Vzz_1e21_V_per_m2": 4.06, "asymmetry": 0.68}, "C6": {"Vzz_1e21_V_per_m2": 3.42, "asymmetry": 0.04}, "C7": {"Vzz_1e21_V_per_m2": 2.09, "asymmetry": 0.34}, "C8": {"Vzz_1e21_V_per_m2": 4.05, "asymmetry": 0.53}, "C9": {"Vzz_1e21_V_per_m2": 2.78, "asymmetry": 0.57}, "N1": {"Vzz_1e21_V_per_m2": -6.16, "asymmetry": 0.85, "Vzz_axis": "towards a neighbouring C", "isotope": "14N", "quadrupole_coupling_size_MHz": 3.05, "highest_NQR_line_MHz": 2.94}, "N2": {"Vzz_1e21_V_per_m2": 5.76, "asymmetry": 0.99, "isotope": "14N", "quadrupole_coupling_size_MHz": 2.85, "highest_NQR_line_MHz": 2.84}, "N3": {"Vzz_1e21_V_per_m2": 5.5, "asymmetry": 0.89, "Vzz_axis": "at 90° to its shortest bond (to C)", "isotope": "14N", "quadrupole_coupling_size_MHz": 2.72, "highest_NQR_line_MHz": 2.64}, "N4": {"Vzz_1e21_V_per_m2": -7.7, "asymmetry": 0.23, "Vzz_axis": "at 57° to its shortest bond (to C)", "isotope": "14N", "quadrupole_coupling_size_MHz": 3.8, "highest_NQR_line_MHz": 3.07}, "N5": {"Vzz_1e21_V_per_m2": -11.0, "asymmetry": 0.17, "Vzz_axis": "at 69° to its shortest bond (to N)", "isotope": "14N", "quadrupole_coupling_size_MHz": 5.42, "highest_NQR_line_MHz": 4.3}, "N6": {"Vzz_1e21_V_per_m2": -11.7, "asymmetry": 0.17, "Vzz_axis": "at 69° to its shortest bond (to N)", "isotope": "14N", "quadrupole_coupling_size_MHz": 5.8, "highest_NQR_line_MHz": 4.59}, "N7": {"Vzz_1e21_V_per_m2": -9.87, "asymmetry": 0.28, "Vzz_axis": "at 56° to its shortest bond (to C)", "isotope": "14N", "quadrupole_coupling_size_MHz": 4.88, "highest_NQR_line_MHz": 4.0}, "H1": {"Vzz_1e21_V_per_m2": 2.68, "asymmetry": 0.04, "isotope": "2H", "quadrupole_coupling_size_MHz": 0.185, "highest_NQR_line_MHz": 0.141}, "H2": {"Vzz_1e21_V_per_m2": 2.85, "asymmetry": 0.03, "isotope": "2H", "quadrupole_coupling_size_MHz": 0.197, "highest_NQR_line_MHz": 0.149}, "H3": {"Vzz_1e21_V_per_m2": 2.69, "asymmetry": 0.05, "isotope": "2H", "quadrupole_coupling_size_MHz": 0.186, "highest_NQR_line_MHz": 0.142}}}, "structure": {"cell": {"a": 6.708, "b": 8.426, "c": 16.798, "beta": 94.7}, "sites": [["Ag", "4e", 0.2013, 0.1479, 0.4257], ["C", "4e", 0.0121, 0.1251, 0.147], ["C", "4e", 0.024, 0.5195, 0.6071], ["C", "4e", 0.0662, 0.7407, 0.8933], ["C", "4e", 0.0857, 0.1362, 0.227], ["C", "4e", 0.3159, 0.5158, 0.0966], ["C", "4e", 0.3716, 0.5222, 0.1777], ["C", "4e", 0.4415, 0.235, 0.5924], ["C", "4e", 0.4652, 0.1111, 0.712], ["C", "4e", 0.4758, 0.1225, 0.0434], ["N", "4e", 0.0351, 0.6407, 0.5743], ["N", "4e", 0.1292, 0.6291, 0.9273], ["N", "4e", 0.153, 0.1458, 0.2928], ["N", "4e", 0.3496, 0.1136, 0.5538], ["N", "4e", 0.4577, 0.1404, 0.9636], ["N", "4e", 0.482, 0.0147, 0.919], ["N", "4e", 0.5017, 0.2402, 0.6697], ["H", "4e", 0.241, 0.6136, 0.0645], ["H", "4e", 0.3444, 0.625, 0.2137], ["H", "4e", 0.4896, 0.6133, 0.7243]], "relaxed_in": "r²SCAN+rVV10", "starting_structure": "a measured one from the Crystallography Open Database"}, "ground_state": {"method": "r²SCAN+rVV10", "program": "dft", "energy_above_hull_meV_per_atom": 420, "magnetic_order": "none"}, "notes_on_the_results": {"notes": ["By Löwdin's projections, N5's p orbital along the axis of Vzz holds 1.57 electrons, and the two across it 1.07 each on average; N6's p orbital along the axis of Vzz holds 1.58 electrons, and the two across it 1.04 each on average; N7's p orbital along the axis of Vzz holds 1.61 electrons, and the two across it 1.14 each on average. These counts move charge from anions to cations, so they compare only between sites with like neighbours, and to about 0.03 electron. In our tests such counts followed large changes of a gradient, but not always those of about 10%.", "Where the asymmetry is near 1, Vzz's sign and axis say little.", "The remaining notes are on the crystal's structure and ground state.", "At its size, the gap in r²SCAN+rVV10 is typically 20 to 40% too narrow, by our tests, and can be under half the real one."]}, "run_times": {"this_property": ["r²SCAN+rVV10 single point with electric field gradients (80 atoms, 48 k-points): 51 s on 16 vCPUs (AMD EPYC).", "r²SCAN+rVV10 single point (80 atoms, 48 k-points): 71 s on 16 vCPUs (AMD EPYC).", "Together these used 33 vCPU-minutes."]}}